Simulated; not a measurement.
{"formula": "Fe2Nb5VSe20", "space_group": "Pm", "property": "band gap", "method": {"name": "HSE06, without phonons or spin–orbit coupling", "program": "dft", "known_error": "In our tests HSE06 left no gap in two magnets that are measured to have one of about 1 eV or more."}, "notes": ["The calculation keeps the crystal's symmetry, so it could miss a gap that needs orbitals or charges to order, or atoms to pair.", "Spin–orbit coupling, which is left out, can open a gap in a partly filled 4d or 5d shell.", "The remaining notes are on the crystal's structure and ground state.", "Without a U, r²SCAN+rVV10 can turn an insulating sulfide or selenide with moments into a metal, as r²SCAN did GaV₄S₈ in our tests, though most such metals had no gap in HSE06 either.", "r²SCAN+rVV10 can give a metal moments that are too large, or that the real one lacks, and can choose the wrong order."], "caution": "The crystal's structure or ground state is in some doubt; see the notes after the results.", "structure": {"cell": {"a": 9.173, "b": 3.502, "c": 19.003, "beta": 90.81}, "sites": [["Fe", "1a", 0, 0, 0], ["Fe", "1a", 0.5191, 0, 0.496], ["Nb", "1a", -0.0026, 0, 0.2801], ["Nb", "1a", 0.513, 0, 0.7699], ["Nb", "1b", 0.3053, 0.5, 0.1403], ["Nb", "1b", 0.8305, 0.5, 0.6345], ["Nb", "1b", 0.824, 0.5, 0.9098], ["V", "1b", 0.3103, 0.5, 0.4073], ["Se", "1a", 0.0924, 0, 0.144], ["Se", "1a", 0.1073, 0, 0.4138], ["Se", "1a", 0.473, 0, 0.0748], ["Se", "1a", 0.4876, 0, 0.3691], ["Se", "1a", 0.4881, 0, 0.1994], ["Se", "1a", 0.6157, 0, 0.6354], ["Se", "1a", 0.607, 0, 0.9074], ["Se", "1a", 1.0039, 0, 0.5729], ["Se", "1a", 1.0052, 0, 0.6979], ["Se", "1a", 1.005, 0, 0.8683], ["Se", "1b", 0.1962, 0.5, 1.0041], ["Se", "1b", 0.2118, 0.5, 0.2765], ["Se", "1b", 0.3381, 0.5, 0.7057], ["Se", "1b", 0.3464, 0.5, 0.5349], ["Se", "1b", 0.3356, 0.5, 0.8295], ["Se", "1b", 0.7253, 0.5, 0.499], ["Se", "1b", 0.7271, 0.5, 0.7698], ["Se", "1b", 0.8233, 0.5, 0.2168], ["Se", "1b", 0.8309, 0.5, 0.0398], ["Se", "1b", 0.8216, 0.5, 0.3417]], "relaxed_in": "r²SCAN+rVV10", "starting_structure": "a calculated one from the Alexandria database"}, "values": {"band_gap_eV": 0.0}, "ground_state": {"method": "r²SCAN+rVV10", "program": "dft", "energy_above_hull_meV_per_atom": 14, "band_gap_eV": 0.0, "magnetic_order": "antiferromagnetic", "kind_of_order_is_decided_in_this_method": false}, "notes_on_the_results": {"notes": ["The remaining notes are on the crystal's structure and ground state.", "The crystal's relaxation moved far from the starting structure.", "The magnetic order is undecided, since the lowest states are too close to rank with confidence."]}, "run_times": {"this_property": ["HSE06 single point with band energies, 2 runs (56 atoms, 5 k-points, bands at 3 k-points, spin-polarised): 5.9 to 15 min each on 32 vCPUs (AMD EPYC).", "PBEsol+U single point, 7 runs (56 atoms, 4 k-points, spin-polarised): 47 to 99 s each on 4 vCPUs (AMD EPYC), summing to 8.2 min.", "PBEsol+U search for the lowest filling of the orbitals (56 atoms, 4 k-points, spin-polarised, light settings): 31 min on 16 vCPUs (AMD EPYC).", "Together these used 20 vCPU-hours."]}}